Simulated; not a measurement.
{"formula": "YZnSn", "space_group": "P6_3/mmc", "property": "phonon-limited electrical resistivity", "method": {"name": "Harmonic phonons and their coupling to the electrons by linear response in PBEsol, with spin–orbit coupling, and then the Boltzmann equation, whose result our own script scales to the converged plasma energy", "program": "dft", "known_error": "In our tests on 16 heavy metals it gave 0.6 to 1.3 times the measured resistivities, and typically 0.85 times."}, "notes": ["The mesh of phonons stands for a supercell 13 Å wide. The electrons' smearing of 0.4 eV, with which the phonons were calculated, can hide a weak charge-density wave. For the sums over the Fermi surface, the phonons and their coupling were interpolated onto a much denser mesh.", "The resistivity that is given without an axis is the inverse of the conductivity's mean over directions, the mean free path is a mean too, and the plasma energy a root mean square.", "The wire is a square one along the best of three directions at right angles, whose walls scatter every electron diffusely. Wires in other directions may differ: in our two tests on cubic metals, they gave up to 7% more in NiAl, and about twice as much in ReO₃.", "In our tests on 19 superconductors, which were without spin–orbit coupling, λ in PBEsol missed the value inferred from experiment by a factor of 1.4 on average.", "It's in PBEsol since we don't run r²SCAN's linear response with spin–orbit coupling."], "caution": "Some of these results are doubtful; see the notes after them.", "values": {"resistivity_300K_microohm_cm": 23, "resistivity_by_axis_300K_microohm_cm": {"a": 19, "c": 39}, "resistivity_rise_300K_percent_per_K": 0.36, "resistivity_77K_microohm_cm": 3.9, "resistivity_of_8nm_wire_along_best_of_three_axes_300K_microohm_cm": 53, "current_weighted_mean_free_path_300K_nm": 19, "drude_lifetime_300K_fs": 32, "electronic_thermal_conductivity_by_wiedemann_franz_300K_W_per_m_K": 32, "plasma_energy_eV": 2.6, "plasma_energy_by_axis_eV": {"a": 2.9, "c": 2.0}, "root_mean_square_fermi_speed_1e6_m_per_s": 0.58, "states_of_both_spins_at_fermi_level_per_eV_per_atom": 0.17, "electron_phonon_coupling_lambda": 0.13, "transport_electron_phonon_coupling": 0.13, "phonon_energy_below_which_half_of_the_transport_coupling_lies_meV": 15, "phonon_energy_below_which_half_of_the_resistivity_at_77K_lies_meV": 13}, "structure": {"cell": {"a": 4.454, "c": 16.166}, "sites": [["Y", "2a", 0, 0, 0], ["Y", "2b", 0, 0, 0.25], ["Zn", "4f", "1/3", "2/3", 0.1611], ["Sn", "4f", "1/3", "2/3", 0.6145]], "relaxed_in": "r²SCAN", "starting_structure": "a calculated one from the Materials Project"}, "ground_state": {"method": "r²SCAN", "program": "dft", "energy_above_hull_meV_per_atom": 0, "magnetic_order": "none"}, "notes_on_the_results": {"notes": ["The values aren't for the structure given, but for the one to which it relaxes again in PBEsol without spin–orbit coupling, where its volume is 3.9% smaller and its cell's proportions change by 3%.", "In μΩ cm, the resistivity is 1207 times the transport coupling, λ_tr, over the square of the plasma energy in eV, times 0.97 for how fully 300 K excites the phonons, and times 1.00 for the rest: the current favours the states that scatter least, and the bands change within kT of the Fermi level. The rise with temperature and the value at 77 K are by Ziman's formula, which at 77 K lay 10 to 80% above the full Boltzmann equation in our tests.", "The mean free path isn't scaled to the converged plasma energy, and its convergence with the mesh for the Fermi surface wasn't checked. With an eighth of the points on the mesh for the Fermi surface, the resistivity comes out 1% higher, and the wire's differs by under 1%. The full mesh's density of states is within 3% of the converged one. The phonons' own mesh wasn't refined. The phonons were calculated directly at none of the wavevectors that would double the primitive cell, so an instability there could be missed."]}, "run_times": {"this_property": ["PBEsol single point, 2 runs (12 atoms): 8 s (50 k-points) and 16 s (484 k-points) on 4 vCPUs (AMD EPYC).", "PBEsol relaxation (12 atoms, 243 k-points, 7 steps): 24 s on 4 vCPUs (AMD EPYC).", "PBEsol+SOC DFPT electron–phonon coupling with its ground state, Boltzmann resistivity and Eliashberg equations (12 atoms, 72 k-points, 9-point q-mesh, 1,944-point fine k- and q-mesh): 3.3 h on 60 vCPUs (Intel Xeon).", "Together these used 199 vCPU-hours."]}}